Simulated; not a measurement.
{"formula": "Ca2CeThAs4", "space_group": "P2/m", "property": "refractive index and optical absorption", "method": {"name": "r²SCAN+rVV10 by independent particles, moved to HSE06's gap, without excitons, local fields, phonons or spin–orbit coupling", "program": "dft", "known_error": "In our tests on 54 crystals with direct gaps over 1.2 eV, it missed the refractive index measured below the gap by 3% on average, while Abbe numbers were about a quarter too high, and absorption near the edge was often only half the measured."}, "notes": ["r²SCAN+rVV10 misplaces the f levels of Ce, so the transitions from or to them are unreliable.", "The onsets share the error of HSE06's gap. In our three tests on gaps that end in an empty f level, HSE06 without spin–orbit coupling lay 0 to 1.1 eV above the measured optical gap.", "The remaining notes are on the crystal's structure and ground state.", "r²SCAN leaves the 4f electron of trivalent Ce at the Fermi level, which can make an insulator a metal. A partly filled 4f shell has several states in r²SCAN, and a calculation can end in one that is up to 0.1 eV per atom above the lowest."], "caution": "Some of these results are doubtful; see the notes after them.", "values": {"refractive_index_at_long_wavelengths": 3.73, "electronic_permittivity": 13.9, "refractive_index_at_589_nm": 3.19, "refractive_index_at_589_nm_by_polarisation": {"perpendicular to the ab plane": 3.12, "along b": 3.24, "along a": 3.21}, "birefringence_at_long_wavelengths": 0.344, "birefringence_at_589_nm": 0.118, "abbe_number": null, "onset_of_direct_absorption_at_1_per_μm_eV": 1.01, "onset_above_band_gap_eV": 0.15, "onset_of_direct_absorption_at_10_per_μm_eV": 1.24, "direct_absorption_at_589_nm_per_μm": 34, "efficiency_of_an_ideal_solar_cell_0.5_μm_thick_by_direct_absorption_percent": 25.6}, "structure": {"cell": {"a": 7.257, "b": 4.256, "c": 7.369, "beta": 109.79}, "sites": [["Ca", "1a", 0, 0, 0], ["Ca", "1f", 0, 0.5, 0.5], ["Ce", "1e", 0.5, 0.5, 0], ["Th", "1g", 0.5, 0, 0.5], ["As", "2m", 0.2632, 0, 0.7581], ["As", "2n", 0.2599, 0.5, 0.2498]], "relaxed_in": "r²SCAN+rVV10", "starting_structure": "a calculated one from the Alexandria database"}, "ground_state": {"method": "r²SCAN+rVV10", "program": "dft", "energy_above_hull_meV_per_atom": 1, "magnetic_order": "none"}, "notes_on_the_results": {"notes": ["Every transition is moved up by 0.16 eV, which makes the least direct gap 0.87 eV, as in HSE06. That is also its band gap, to within 0.02 eV.", "The transition across r²SCAN+rVV10's least direct gap, at Γ, is forbidden or nearly so: its Kane energy 2|p|²/m is under 0.01 eV. The first transition at that point whose mean Kane energy is 1 eV or more lies 0.47 eV higher.", "Some polarisation reaches 1 per μm at 0.97 eV, and at 1.08 eV all of them do, a spread of 0.10 eV. The first polarisation lies at 53° from a and the last at 26° from c, 82° apart.", "Up to 8 eV, the mean ε₂, smoothed by 0.1 eV, has peaks of 17 at 1.5 eV, 8.6 at 3.8 eV and 10 at 5.9 eV.", "Light of 589 nm lies above the direct gap, so the index there is the real part of a complex one, which we haven't tested and which can change fast with the wavelength. The mean index doesn't rise from 656 nm to 486, where it is 3.13 and 3.11, so it has no Abbe number.", "Sunlight (AM1.5G) offers 52.1 mA/cm² above the band gap of 0.86 eV, of which a film 500 nm thick on a mirror, with no reflection at its front, absorbs 48.5. With only the radiative loss of a perfect absorber with that gap, a film's efficiency would be 25.6%.", "Spin–orbit coupling, which is left out, narrows the least direct gap by 0.08 eV, and may move the onsets by as much.", "The remaining notes are on the crystal's structure and ground state.", "At its size, the gap in r²SCAN+rVV10 is typically 20 to 40% too narrow, by our tests, and can be under half the real one.", "Its Ce comes out tetravalent, with no moment, which is doubtful in a compound without N, O, F or Cl: in our tests Ce was trivalent in all 30 such compounds that had a gap and a measured structure, though most of their formulas ask for that. So the real crystal, if it exists, may have moments on Ce, and then a narrower gap or none, whatever the method's usual error."]}, "run_times": {"this_property": ["HSE06 single point with band energies (8 atoms, 80 k-points, bands at 6 k-points): 2.3 min on 16 vCPUs (AMD EPYC).", "r²SCAN+rVV10 single point with independent-particle optics (8 atoms, 144 k-points, 72-point k-mesh for the optics, 125 bands, k·p interpolation between the k-points): 82 s on 4 vCPUs (AMD EPYC).", "r²SCAN+rVV10 single point with independent-particle optics (8 atoms, 144 k-points, 1 k-point for the optics, 47 empty bands): 32 s on 4 vCPUs (AMD EPYC).", "Together these used 45 vCPU-minutes."]}}